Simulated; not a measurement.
{"formula": "SrIr2As2", "space_group": "I4/mmm", "property": "optical response and colour of a metal", "method": {"name": "r²SCAN", "program": "dft", "known_error": "In our tests on 21 metals, its reflectance near 633 nm missed the measured one by 4 percentage points in the median, but by 19 to 28 in copper, TiN and AuAl₂, and in an earlier test by 38 in VN."}, "notes": ["The spectrum is that of independent particles, without local fields or spin–orbit coupling. The free electrons' damping isn't calculated, but taken as 0.1 eV. The transitions between bands are smeared by 0.1 eV, and their lifetimes, which would smooth peaks and dips, are left out.", "A reflectance is a flat surface's at normal incidence, and the colour is that of its mirror reflection in daylight. They and ε are means over polarisations. The film is free-standing and has that mean ε, and the sunlight is AM1.5G. The sphere is far smaller than the wavelength, and a value for a range is a mean over photon energy. The dip is the lowest clear local minimum from 390 to 750 nm, and its place is only rough.", "The lowest plasmon is taken as the first energy at which ε₁ rises through zero with an ε₂ under 2, or under 5 if that zero is sharp. The strongest peak of energy loss can lie far higher. Over 8 eV ε₁ often grazes zero, so the plasmon can be many eV wide, and another zero could have counted. Its energy hasn't been tested against measurement."], "structure": {"cell": {"a": 4.055, "c": 12.28}, "sites": [["Sr", "2a", 0, 0, 0], ["Ir", "4d", 0, 0.5, 0.25], ["As", "4e", 0, 0, 0.3634]], "relaxed_in": "r²SCAN", "starting_structure": "a calculated one from the Materials Cloud three-dimensional crystals database, as copied in the data set Massive Atomic Diversity"}, "values": {"unscreened_plasma_energy_of_free_electrons_eV": 4.37, "least_unscreened_plasma_energy_over_polarisations_eV": 4.14, "polarisation_of_plasmon_and_onset": "along c", "lowest_plasmon_eV": 8.17, "interband_onset_eV": null, "reflectance_percent": {"450 nm": 37, "550 nm": 39, "633 nm": 45, "650 nm": 45}, "permittivity_at_633_nm": {"ε1": 5.2, "ε2": 13}, "dip_in_reflectance": {"wavelength_nm": 500, "reflectance_percent": 35}, "interband_ε2": {"0.5 eV": 6.4, "0.75 eV": 11, "1 eV": 11, "1.25 eV": 12, "1.5 eV": 12, "2 eV": 12, "3 eV": 11, "5 eV": 8.2}, "colour_CIELAB": {"L*": 69, "a*": 5, "b*": 3, "C*": 6}, "sunlight_absorbed_by_an_opaque_piece_percent": 53, "daylight_through_a_10_nm_film_percent": 36, "width_of_hyperbolic_range_eV": 0.0, "absorption_of_a_small_sphere_in_water_um2_per_um3": {"400 to 700 nm": 16, "700 to 1350 nm": 8.5}, "mean_interband_ε2_from_800_to_2500_nm": 11}, "ground_state": {"method": "r²SCAN", "program": "dft", "energy_above_hull_meV_per_atom": 29, "magnetic_order": "none"}, "notes_on_the_results": {"notes": ["The free electrons' plasma energy is 4.37 eV (4.1 across c and 4.8 along c). The plasmon is given for light polarised along c, where the crystal conducts best. That polarisation's ε₁ first rises through zero at 2.20 eV, but with an ε₂ of 4.3 that is too damped to count as a plasmon. With such a loss a zero counts only if its width is under a fifth of its energy, and this one's is 0.79 eV. The lowest zero that is sharp, or has little loss, is the plasmon at 8.17 eV.", "Up to 8 eV, the mean ε₂ of the transitions between bands has local peaks of 13 at 3.4 eV and 8.9 at 4.8 eV. For light polarised along c, the ε₂ of the transitions between bands is already over 1 at 0.3 eV, the lowest energy that is looked at, so no onset is given. A clear window, in which it stays under 1 just above the plasmon, is looked for only where the plasmon lies under 5 eV.", "At 633 nm, by axis, ε is 9.1 + 16i across c and −2.5 + 6.1i along c.", "Between 0.5 and 5 eV, a small sphere of it in water absorbs with its most prominent peak at 4.19 eV, where its cross-section for each volume is 39 μm² per μm³ and ε is −0.80 + 8.3i for the polarisation that absorbs most. By 5 eV that cross-section has risen further, to 51. The sphere's plasmon needs ε₁ near −3.5 and a small ε₂.", "From 0.96 eV to 2.20 eV, ε₁ is negative for one polarisation and positive for another, and that is the widest of several such stretches. But to count as hyperbolic it has to be larger in size than ε₂ in both, and no such range is 0.05 eV wide. Within that stretch it comes nearest at 1.72 eV, where ε is 10 + 14i across c and −5.3 + 9.0i along c.", "The remaining notes are on the crystal's structure and ground state.", "The crystal lies 29 meV per atom above another structure of this formula, one built by analogy with a form of SrIr₂P₂, in space group P3_221."]}, "run_times": {"this_property": ["r²SCAN single point with independent-particle optics (5 atoms, 576 k-points, 45 empty bands): 3.8 min on 4 vCPUs (Intel Xeon)."]}}